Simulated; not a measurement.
{"material": "amorphous C₆₂N₁₆Si₁₄H₈ at 2.370 g/cm³", "nominal_atomic_percent": {"C": 62.0, "H": 8.0, "N": 16.0, "Si": 14.0}, "how_its_cells_were_made": "Learned potentials (NEPs) cooled 6 melts of about 107 atoms (starting temperature 4000 K) at 35 K/ps, at the stated density. Of several coolings of each, the amorphous one of lowest energy was annealed by the learned potential PET-MAD. The amorphous ones were 5 from NEP89. VASP, in r²SCAN+rVV10 without spin, then relaxed each glass's atoms at 0 K. Springs hindered gas molecules from forming while it was hot. The density is an input. So fast a quench leaves far more dangling bonds than a real film has, and the composition may really crystallise or unmix.", "remarks": ["Some of these results are doubtful; see the notes after them."], "cells": 5, "density": {"method": "It's an input.", "g_per_cm3": 2.37}, "pressure": {"method": "The static pressure at that density, in r²SCAN+rVV10 by our DFT code.", "known_error": "It was within 1.5 GPa of VASP's in 19 films. It depends on the quench, and isn't a prediction of a deposited film's stress.", "gpa": 0.2}, "thermal_conductivity": {"method": "Calculated by the harmonic theory of Allen and Feldman, in r²SCAN+rVV10 without spin, by our plane-wave PAW DFT code. That relaxed each cell's atoms again at its volume, to 0.003 eV/Å, and found its force constants by perturbation theory, at 500 eV and the k-point (¼, ¼, ¼). They were interpolated to 4×4×4 wavevectors. The long-ranged forces of the Born charges are left out in every cell, and the levels there are smeared by 0.05 eV. A mode's diffusivity sums its couplings to the others by the heat flux, and we gave that sum's delta function a Gaussian's standard deviation of 2.2 to 2.3 meV, which is four spacings of the lower half of the modes. The modes have Bose–Einstein statistics, and the structure is frozen at every temperature. Anharmonicity, the long free paths of sound waves, any electrons' heat and a film's interfaces are left out.", "known_error": "It failed its check, and can read far too low. For 17 films of silicon nitride, silicon and carbon at room temperature, it gave a median 0.7 of the measured value, and 0.4 to 1.0 for eight in ten. It told them apart no better than one constant does. Hydrogenated silicon came out at a third of the measured value, and a bulk diamond-like carbon at under a tenth. Three carbon films read 0.8 to 1.5 at room temperature, and 0.4 to 0.9 at 100 K.", "numerical_tests": "In tests on ten networks' cells, more k-points moved the value at 300 K by 1% or less, and the Born charges' forces by up to 3%. Twice the atoms raised silicon's by 11%. VASP's force constants, with our own sum, agreed within about 1% in one cell.", "cautions": ["Some of these results are doubtful; see the notes after them."], "at_300_k_w_per_m_k": 1.23, "its_standard_error_over_the_cells": 0.02, "by_cell_at_300_k_w_per_m_k": {"1": 1.24, "2": 1.18, "3": 1.31, "4": 1.23, "5": 1.19}, "thermal_diffusivity_at_300_k_mm2_per_s": 0.664, "by_temperature_w_per_m_k": {"100 K": 0.406, "150 K": 0.672, "200 K": 0.9, "250 K": 1.08, "300 K": 1.23, "400 K": 1.44, "500 K": 1.57, "600 K": 1.65}, "notes_on_the_results": {"cautions": ["In cells 2, 3, 4 and 5, halving or doubling the Gaussian changes the value at 100 K by 13 to 17%.", "Cell 5: Its response to a field was very uneven, or off by over 10% by the program's estimate, so it was run again without the field."]}}, "minimum_thermal_conductivity": {"method": "Cahill and Pohl's formula, for comparison, with the speeds of sound from Voigt's averages of VASP's r²SCAN+rVV10 elastic constants. For those a learned potential proposed how the ions follow a strain.", "known_error": "For 17 films, the value at 300 K was a median 0.75 of the measured one, and 0.55 to 1.5 for eight in ten. It told them apart no better than one constant does.", "longitudinal_and_transverse_speeds_km_per_s": [10.1, 5.83], "at_300_k_w_per_m_k": 1.7, "at_high_temperature_w_per_m_k": 2.7}, "thermodynamics": {"method": "Our harmonic sums over the same r²SCAN+rVV10 modes of our DFT code, at constant volume.", "known_error": "They weren't checked against measurements. They leave out anharmonicity, expansion, the glass transition and the configurational entropy.", "heat_capacity_j_per_g_k": {"100 K": 0.17, "150 K": 0.328, "200 K": 0.489, "250 K": 0.642, "300 K": 0.781, "400 K": 1.01, "500 K": 1.19, "600 K": 1.31}, "vibrational_entropy_at_300_k_j_per_k_and_mole_of_atoms": 7.55, "zero_point_energy_mev_per_atom": 154.0}, "vibrations": {"method": "Our sums over the same harmonic r²SCAN+rVV10 modes and Allen–Feldman diffusivities of our DFT code, with the cells pooled. A participation ratio is 1 where all atoms share a mode's energy equally.", "known_error": "They weren't checked against measurements. In four cells of various glasses, VASP's wavenumbers agreed within about 5 cm⁻¹ (root mean square). So small a cell describes the lowest band poorly, and overstates a localised mode's participation ratio.", "columns": ["per cent of the modes", "their mean diffusivity in mm²/s", "per cent of the conductivity at 300 K", "their mean participation ratio at Γ"], "by_wavenumber_per_cm": {"0 to 200": [6.1, 1.21, 24.9, 0.34], "200 to 400": [16.0, 0.779, 36.8, 0.39], "400 to 600": [16.6, 0.609, 22.7, 0.42], "600 to 800": [16.6, 0.428, 10.7, 0.39], "800 to 1000": [13.6, 0.283, 3.6, 0.23], "1000 to 1200": [10.3, 0.184, 1.0, 0.18], "1200 to 1400": [9.5, 0.109, 0.3, 0.16], "1400 to 1600": [7.0, 0.059, 0.1, 0.11], "1600 to 1800": [1.1, 0.015, 0.0, 0.04], "1800 to 2000": [0.1, 0.0, 0.0, 0.02], "2000 to 2200": [0.5, 0.003, 0.0, 0.02], "2200 to 2400": [0.2, 0.0, 0.0, 0.01], "2800 to 3000": [0.6, 0.0, 0.0, 0.01], "3000 to 3200": [1.1, 0.0, 0.0, 0.01], "3200 to 3400": [0.6, 0.0, 0.0, 0.01], "3400 to 3600": [0.1, 0.0, 0.0, 0.01]}}, "notes_on_the_results": {"remarks": ["1 of the 6 melts ended with crystallites or stacked layers, and is left out."]}, "run_times": ["r²SCAN+rVV10 relaxation, perturbation theory and Allen–Feldman sums in our DFT code, 5 runs (103 to 108 atoms): 426 to 479 s each on 16 vCPUs (AMD EPYC).", "r²SCAN+rVV10 relaxation, perturbation theory with a field and Allen–Feldman sums in our DFT code (108 atoms): 679 s on 16 vCPUs (AMD EPYC)."]}